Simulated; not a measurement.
{"formula": "RbAuF6", "space_group": "R-3", "property": "infrared spectrum", "method": {"name": "r²SCAN, from the harmonic vibrations at Γ and the Born charges", "program": "dft", "known_error": "In our tests of r²SCAN on 200 measured infrared and Raman lines of 41 crystals, half of the frequencies were within 1.6% and nine in ten within 7%, soft ones worst, but no intensity was compared with a measurement."}, "notes": ["By symmetry, the optical modes are 3Ag + 3Eg, seen in Raman spectra alone; and 4Au + 4Eu, seen in infrared spectra alone.", "Only a few kinds of bond are examined in naming a mode's motion, so it may also stretch others.", "The lines are at their harmonic, transverse frequencies. Stability away from Γ wasn't calculated. Intensities are areas, averaged over directions and for a mole of the formula as it's written. A relative one has the largest as 100, and is null where symmetry forbids the line. Brackets give the direction of the field that is absorbed. Only the main shares of the kinetic energy are given.", "The values leave out spin–orbit coupling.", "The remaining notes are on the crystal's structure and ground state.", "In our tests on compounds of Rh, Ir, Pd, Pt or Au with oxygen or a halogen, the gap in r²SCAN was typically 30 to 50% narrower than HSE06's, which may itself be too wide."], "structure": {"cell": {"a": 7.623, "c": 7.556}, "sites": [["Rb", "3a", 0, 0, 0], ["Au", "3b", 0, 0, 0.5], ["F", "18f", 0.0558, 0.2234, 0.6505]], "relaxed_in": "r²SCAN", "starting_structure": "a calculated one from the Materials Cloud three-dimensional crystals database, as copied in the data set Massive Atomic Diversity"}, "values": {"infrared_active_lines": 8, "strongest_line_cm-1": 623, "its_intensity_km_per_mol": 487, "total_intensity_km_per_mol": 884, "highest_polar_longitudinal_frequency_cm-1": 658, "lines": [{"frequency_cm-1": 74, "symmetry": "Eu (⊥ c)", "relative_intensity": 10, "raman_active": false, "kinetic_energy": "Rb 78%"}, {"frequency_cm-1": 83, "symmetry": "Ag", "relative_intensity": null, "raman_active": true, "kinetic_energy": "F 100%", "motion": "turns AuF₆ groups"}, {"frequency_cm-1": 88, "symmetry": "Au (∥ c)", "relative_intensity": 6, "raman_active": false, "kinetic_energy": "Rb 78%"}, {"frequency_cm-1": 91, "symmetry": "Eg", "relative_intensity": null, "raman_active": true, "kinetic_energy": "F 100%", "motion": "turns AuF₆ groups"}, {"frequency_cm-1": 208, "symmetry": "Ag", "relative_intensity": null, "raman_active": true, "kinetic_energy": "F 100%", "motion": "bends AuF₆ groups"}, {"frequency_cm-1": 219, "symmetry": "Eg", "relative_intensity": null, "raman_active": true, "kinetic_energy": "F 100%", "motion": "bends AuF₆ groups"}, {"frequency_cm-1": 232, "symmetry": "Au (∥ c)", "relative_intensity": 0, "raman_active": false, "kinetic_energy": "F 100%", "motion": "bends AuF₆ groups"}, {"frequency_cm-1": 243, "symmetry": "Eu (⊥ c)", "relative_intensity": 0, "raman_active": false, "kinetic_energy": "F 98%", "motion": "bends AuF₆ groups"}, {"frequency_cm-1": 266, "symmetry": "Eu (⊥ c)", "relative_intensity": 5, "raman_active": false, "kinetic_energy": "F 83%, Au 17%", "motion": "bends AuF₆ groups"}, {"frequency_cm-1": 285, "symmetry": "Au (∥ c)", "relative_intensity": 4, "raman_active": false, "kinetic_energy": "F 82%, Au 18%", "motion": "bends AuF₆ groups"}, {"frequency_cm-1": 591, "symmetry": "Eg", "relative_intensity": null, "raman_active": true, "kinetic_energy": "F 100%", "motion": "stretches Au–F antisymmetrically"}, {"frequency_cm-1": 597, "symmetry": "Ag", "relative_intensity": null, "raman_active": true, "kinetic_energy": "F 100%", "motion": "stretches Au–F symmetrically"}, {"frequency_cm-1": 623, "symmetry": "Eu (⊥ c)", "relative_intensity": 100, "raman_active": false, "kinetic_energy": "F 82%, Au 18%", "motion": "stretches Au–F antisymmetrically"}, {"frequency_cm-1": 623, "symmetry": "Au (∥ c)", "relative_intensity": 56, "raman_active": false, "kinetic_energy": "F 81%, Au 19%", "motion": "stretches Au–F antisymmetrically"}]}, "ground_state": {"method": "r²SCAN", "program": "dft", "energy_above_hull_meV_per_atom": 0, "magnetic_order": "none"}, "notes_on_the_results": {"notes": ["The Born charges, as means over directions and each element's atoms, are 1.35 for Rb, 2.90 for Au and −0.71 for F. A line's dipole needn't follow from the mean Born charges, since their principal values run from −1.42 to −0.32 for F."]}, "run_times": {"this_property": ["r²SCAN DFPT Γ-point phonons, permittivity and Born charges with their ground state (8 atoms, 128 k-points, further k-points of its own for the field's response): 17 s on 16 vCPUs (AMD EPYC)."]}}